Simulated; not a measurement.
{"formula": "MoO(OH)", "space_group": "P2_1/m", "property": "magnetic ordering temperature, exchange couplings and magnons", "method": {"name": "r²SCAN+U+rVV10 (U = 2.7 eV on Mo) fit to collinear orders' energies, with a classical Monte Carlo", "program": "The DFT code and UppASD 6.0.2", "known_error": "On oxides and fluorides with a U it was mostly too low, and came within a quarter of the measured ordering temperature for 7 of 9 in our first test but only 1 of 11 in a second, where it gave 0.1 to 2 times the measured one, and it was far too high for a ferromagnetic iodide."}, "notes": ["The couplings are from the energies of collinear orders, with the relaxed crystal held. 30 runs were made, in cells of up to 32 atoms. The k-meshes have 30 to 120 points.", "The magnons are from linear spin-wave theory without anisotropy.", "The Curie–Weiss temperature is much rougher than an ordering temperature, and can have the wrong sign where couplings compete.", "A coupling's neighbours are the number of such pairs that an atom of its first site has, on average.", "With the same couplings, quantum spins S would have mean-field and Curie–Weiss temperatures (S + 1)/S times as large as these classical ones.", "With a U the couplings and magnons may still be too strong. Classical spins order too low, which can hide that in the temperature.", "The remaining notes are on the crystal's structure and ground state.", "r²SCAN+U+rVV10 can choose the wrong magnetic order, or give one to a crystal that really has none."], "caution": "Some of these results are doubtful; see the notes after them.", "structure": {"cell": {"a": 4.877, "b": 3.303, "c": 5.554, "beta": 111.36}, "sites": [["Mo", "2e", 0.003, 0.25, 0.2433], ["O", "2e", 0.2274, 0.25, 0.661], ["O", "2e", 0.7752, 0.25, 0.8392], ["H", "2e", 0.4568, 0.25, 0.7361]], "relaxed_in": "r²SCAN+U+rVV10 (U = 2.7 eV on Mo)", "starting_structure": "a calculated one from the Alexandria database"}, "values": {"neel_temperature_K": 116, "mean_field_temperature_K": 234, "curie_weiss_temperature_K": -285, "model_keeps_the_order": true, "magnon_bandwidth_meV": 43, "fastest_magnon_speed_km_per_s": 18, "slowest_magnon_speed_km_per_s": 3.2, "mean_spins_with_what_they_induce_μB": {"Mo": 3.0}, "chief_couplings": [{"pair": "Mo–Mo", "distance_Å": 3.16, "neighbours": 2, "spins": "opposed", "J_meV": -19.0}, {"pair": "Mo–Mo", "distance_Å": 3.3, "neighbours": 2, "spins": "opposed", "J_meV": -12.8}, {"pair": "Mo–Mo", "distance_Å": 3.3, "neighbours": 2, "spins": "parallel", "J_meV": -1.4}, {"pair": "Mo–Mo", "distance_Å": 4.88, "neighbours": 2, "spins": "opposed", "J_meV": -0.9}, {"pair": "Mo–Mo", "distance_Å": 4.93, "neighbours": 2, "spins": "parallel", "J_meV": -0.7}, {"pair": "Mo–Mo", "distance_Å": 4.94, "neighbours": 2, "spins": "parallel", "J_meV": -0.7}, {"pair": "Mo–Mo", "distance_Å": 5.64, "neighbours": 2, "spins": "opposed", "J_meV": 0.07}, {"pair": "Mo–Mo", "distance_Å": 5.89, "neighbours": 4, "spins": "opposed", "J_meV": -0.27}, {"pair": "Mo–Mo", "distance_Å": 5.91, "neighbours": 2, "spins": "opposed", "J_meV": -0.33}, {"pair": "Mo–Mo", "distance_Å": 6.46, "neighbours": 4, "spins": "parallel", "J_meV": -0.12}, {"pair": "Mo–Mo", "distance_Å": 6.61, "neighbours": 2, "spins": "parallel", "J_meV": -0.19}]}, "ground_state": {"method": "r²SCAN+U+rVV10", "program": "dft", "energy_above_hull_meV_per_atom": 0, "magnetic_order": "antiferromagnetic"}, "notes_on_the_results": {"notes": ["They are fitted to E = −Σ J e·e over pairs of unit vectors, so a positive J favours parallel spins. There are 16 couplings, out to 6.8 Å, which take in those of longer bonds. Of the couplings, 5 are too small to tell from none, and taken as none. The fit misses the energies by 0.07 meV per spin, where those energies span 67 meV per spin.", "All of one atom's couplings add up to: Mo +60.6 meV. In such a sum each counts as positive where it favours this order. In the model, parallel spins lie 67 meV per spin above this order, with the structure held.", "In the model this order is stable against every small turn, so no spiral, canting or other order lies lower.", "In one direction its order has next to no stiffness, since its layers or chains are hardly coupled or since couplings cancel, and a lone layer or chain of such spins never quite orders. So the Monte Carlo's figure is only an estimate: the temperature at which the order spreads across the finite sample that was simulated, or across one of its layers. Whether and where the real crystal orders would depend on its anisotropy and on quantum fluctuations, which are left out.", "The remaining notes are on the crystal's structure and ground state.", "A U works against bonds between atoms of Mo or W, and favours moments in their place. In this crystal, atoms of Mo or W have moments, and their polyhedra share edges or faces. Not all such neighbours really bond. But if these do, their moments, their couplings and the gap may be false, and a form with shorter bonds may be more stable. An oxide may also seem much more stable than it is: of 36 with such moments, the U lowered the energy above the hull in 28, and by over 100 meV per atom in 11.", "The gap in r²SCAN+U+rVV10 may be too narrow, but a U on Mo or W can also open a gap in a crystal that is really a metal."]}, "run_times": {"this_property": ["r²SCAN+U+rVV10 single point, 15 runs (spin-polarised): from 11 s to 32 s (both of those: 16 atoms, 60 k-points) on 4 vCPUs (Intel Xeon), summing to 5.0 min.", "r²SCAN+U+rVV10 single point, 15 runs (spin-polarised): from 8 s (16 atoms, 60 k-points) to 25 s (32 atoms, 32 k-points) on 16 vCPUs (Intel Xeon), summing to 3.4 min.", "UppASD, classical Heisenberg Monte Carlo temperature scan with the model's ground state and spin waves (4 spins and 52 couplings per cell, supercells of some thousands of spins): 47 s on 16 vCPUs (AMD EPYC).", "Together these used 87 vCPU-minutes."]}}